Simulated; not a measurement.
{"formula": "CoPSe", "space_group": "Pbca", "property": "point defect", "of": {"defect": "P vacancy"}, "method": {"name": "HSE06 supercell at one k-point, with the atoms held where r²SCAN left them after a search in PBEsol, and corrected for its size", "program": "VASP 6.6.1, with our DFT code for the band gap and the permittivities, our DFT code for the step to the valence-band top, and pydefect 0.10.1 for the correction", "known_error": "This sort of defect wasn't checked systematically, but donors' levels deeper than 0.1 eV were 0.3 eV from measured ones on average, and anion vacancies' 0.5 eV. Any check of this hybrid's levels against measurement, here or in the notes, used r²SCAN's step from the supercell's highest filled level to the valence-band top. None was repeated with the hybrid's own step, which is used here. That step is calculated in our DFT code, and is taken to be the same in VASP."}, "notes": ["Charges from +3 to −3 were calculated, in a supercell of 96 atoms whose images lie 11.3 Å apart. There, at one mean-value k-point, away from Γ, VASP relaxed 21 defect structures with PBEsol, and then, with r²SCAN, the best at each charge that the defect held. A relaxation stops, often at its first step in the second functional, once it is predicted to gain under 4 meV more in the first or 8 meV in the second, and that gain is counted. One that runs out of steps may have up to 50 meV left. The size correction (after Kumagai and Oba) uses a static permittivity of 22 to 23 by axis.", "This method has missed carriers that trap themselves on low-spin Co in its oxides, so it may miss one on Co here, and a level near a band edge may in truth be deeper.", "Each charge's spin was chosen at a k-point that splits degenerate levels, and in PBEsol unless another came close there, so a higher one may be the true one."], "caution": "Some of these results are doubtful; see the notes after them.", "values": {"host_band_gap_eV": 1.47, "stable_charges": [0, -1, -2], "transition_levels": [{"charges": "0/-1", "above_valence_band_eV": 0.31, "below_conduction_band_eV": 1.15}, {"charges": "-1/-2", "above_valence_band_eV": 0.49, "below_conduction_band_eV": 0.98}]}, "structure": {"cell": {"a": 5.577, "b": 5.659, "c": 11.191}, "sites": [["Co", "8c", 0.0135, 0.1787, 0.1198], ["P", "8c", 0.1264, 0.6807, 0.5648], ["Se", "8c", 0.1184, 0.0703, 0.3237]], "relaxed_in": "r²SCAN", "starting_structure": "a calculated one from the Materials Project"}, "ground_state": {"method": "r²SCAN", "program": "our DFT code", "energy_above_hull_meV_per_atom": 0, "magnetic_order": "none"}, "notes_on_the_results": {"notes": ["VASP then ran HSE06 on four of the defect's structures and on the perfect cell, with the atoms held. Those are the states that were stable in r²SCAN or might become so, and the hybrid hasn't tested any other charge. The valence-band top is the perfect cell's highest level, moved by HSE06's own step from its k-point to the true top, and the gap of 1.5 eV is HSE06's by our DFT code. The step from the perfect cell's highest filled level to the valence-band top is 0.22 eV, by two HSE06 runs in our DFT code on r²SCAN's structures: the perfect supercell at its one k-point, and the crystal's own cell on a k-mesh. Having only one k-point shifts that level, usually downwards through the exact exchange, and counting the step from it cancels that error.", "As the Fermi level rises through the gap, the defect's charge goes from 0 to −1, then −2. (0/−1) lies 0.31 eV above the valence-band top and 1.15 eV below the conduction-band bottom. (−1/−2) lies 0.49 eV above the valence-band top and 0.98 eV below the conduction-band bottom. No positive state was found to be stable in the gap (though the crossing (+1/0) lies only 0.17 eV inside the valence band).", "At a charge of 0, with one unpaired electron and 67% of the atoms' spin on two Co, its 3 nearest Co (at first 2.21 to 2.25 Å away) move about 0.05 Å outwards, and its nearest Se (at first 2.33 Å away) moves about 0.3 Å inwards. At a charge of −1, with two unpaired electrons and 73% of the atoms' spin on three Co, its 3 nearest Co (at first 2.21 to 2.25 Å away) move about 0.05 Å outwards, and its nearest Se (at first 2.33 Å away) moves about 0.25 Å inwards. At a charge of −2, with one unpaired electron and 82% of the atoms' spin on three Co, its 3 nearest Co (at first 2.21 to 2.25 Å away) move about 0.1 Å outwards, and its nearest Se (at first 2.33 Å away) moves about 0.2 Å inwards.", "In r²SCAN another spin lay about as low at a charge of −2. The hybrid wasn't run with that spin, so such a charge may be more stable than it seems here.", "The charge −1 is stable by only 0.09 eV, which is within this method's error, so it may not be stable at all. HSE06 may make the gap of a non-magnetic compound of Co far too wide, as it does pyrite's by over 1 eV, so levels may lie nearer one edge or both than is given.", "The remaining notes are on the crystal's structure and ground state.", "At its size, the gap in r²SCAN is typically 20 to 40% too narrow, by our tests, and can be under half the real one."]}, "run_times": {"this_property": ["Our DFT code, r²SCAN single point (24 atoms, 24 k-points): 16 s on 4 vCPUs (Intel Xeon).", "Our DFT code, HSE06 single point with band energies (24 atoms, 75 k-points, bands at 6 k-points): 9.3 min on 32 vCPUs (Intel Xeon).", "Our DFT code, r²SCAN single point with band energies (24 atoms, 64 k-points, bands at 4 k-points): 47 s on 4 vCPUs (Intel Xeon).", "Our DFT code, r²SCAN DFPT Γ-point phonons, permittivity and Born charges with their ground state (24 atoms, 64 k-points, further k-points of its own for the field's response): 4.0 min on 16 vCPUs (Intel Xeon).", "pydefect, finite-size charge corrections, 28 runs: 1 to 3 s each on 4 vCPUs, summing to 61 s.", "Our DFT code, HSE06 single point of the perfect supercell for the step to the valence-band top (96 atoms, 1 k-point): 75 s on 16 vCPUs (Intel Xeon).", "Our DFT code, HSE06 single point with band edges for the step to the valence-band top (24 atoms, 75 k-points): 83 s on 16 vCPUs (Intel Xeon).", "Its runs, timed or not, include those on the perfect crystal, and the semilocal search for the defect's structures."]}}